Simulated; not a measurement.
{"formula": "LaAg2O4", "space_group": "C2/c", "property": "electric field gradients and quadrupole couplings", "method": {"name": "r²SCAN", "program": "dft", "known_error": "In our tests on 74 crystals, none a known magnet or with a U, 83 quadrupole couplings lay typically 10% from the measured ones, but small ones can be far off, and in four salts with nearly degenerate d orbitals Fe's Mössbauer splittings were mostly 1.6 to 3 times too large."}, "notes": ["The gradients are for atoms at rest. Vzz is the tensor's principal value of largest size. A coupling is the size of eQVzz/h, for the isotope's tabulated quadrupole moment Q (Stone, IAEA, INDC(NDS)-0833, 2021). A site's number counts its element's sites in the structure's order.", "The gradients are those of the magnetic state, whose order, uneven filling of the orbitals or slight distortion can give a site a gradient or an asymmetry that the structure's symmetry forbids. Where it makes a site's atoms differ, the largest is given. An NQR line leaves out the hyperfine field of that order, which would split it.", "The remaining notes are on the crystal's structure and ground state.", "r²SCAN can choose the wrong magnetic order, or give one to a crystal that really has none."], "caution": "Some of these results are doubtful; see the notes after them.", "values": {"sites": {"Ag1": {"Vzz_1e21_V_per_m2": 5.84, "asymmetry": 0.83}, "Ag2": {"Vzz_1e21_V_per_m2": -2.4, "asymmetry": 0.77}, "La": {"Vzz_1e21_V_per_m2": 2.15, "asymmetry": 0.66, "Vzz_axis": "at 14° to its shortest bond (to O)", "isotope": "139La", "quadrupole_coupling_size_MHz": 10.7, "highest_NQR_line_MHz": 2.19}, "O1": {"Vzz_1e21_V_per_m2": 10.2, "asymmetry": 0.93, "isotope": "17O", "quadrupole_coupling_size_MHz": 6.32, "highest_NQR_line_MHz": 1.69}, "O2": {"Vzz_1e21_V_per_m2": -10.2, "asymmetry": 0.96, "isotope": "17O", "quadrupole_coupling_size_MHz": 6.31, "highest_NQR_line_MHz": 1.68}}}, "structure": {"cell": {"a": 8.47, "b": 10.373, "c": 6.054, "beta": 133.45}, "sites": [["Ag", "4a", 0, 0, 0], ["Ag", "4c", 0.25, 0.25, 0], ["La", "4e", 0, 0.3754, 0.25], ["O", "8f", 0.1593, 0.181, 0.2086], ["O", "8f", 0.2002, 0.4256, 0.0878]], "relaxed_in": "r²SCAN", "starting_structure": "a guess, made by putting other elements into another crystal's structure, and relaxing or resizing it with learned potentials"}, "ground_state": {"method": "r²SCAN", "program": "dft", "energy_above_hull_meV_per_atom": 0, "magnetic_order": "antiferromagnetic"}, "notes_on_the_results": {"notes": ["Where the asymmetry is near 1, Vzz's sign and axis say little.", "The remaining notes are on the crystal's structure and ground state.", "Without a U, the gap in r²SCAN of a compound with moments on an open d shell can be several times too narrow."]}, "run_times": {"this_property": ["r²SCAN single point with electric field gradients (14 atoms, 192 k-points, spin-polarised): 32 s on 16 vCPUs (AMD EPYC)."]}}